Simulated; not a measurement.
{"formula": "CaPdGa5", "space_group": "P4/mmm", "property": "electric field gradients and quadrupole couplings", "method": {"name": "r²SCAN", "program": "dft", "known_error": "In our tests on 74 crystals, 83 quadrupole couplings of various elements lay typically 10% from the measured ones, and within 25% four times in five, though small ones can be far off."}, "notes": ["The gradients are for atoms at rest. Vzz is the tensor's principal value of largest size. A coupling is the size of eQVzz/h, for the isotope's tabulated quadrupole moment Q (Stone, IAEA, INDC(NDS)-0833, 2021). A site's number counts its element's sites in the structure's order."], "caution": "Some of these results are doubtful; see the notes after them.", "structure": {"cell": {"a": 4.37, "c": 6.786}, "sites": [["Ca", "1a", 0, 0, 0], ["Pd", "1b", 0, 0, 0.5], ["Ga", "1c", 0.5, 0.5, 0], ["Ga", "4i", 0, 0.5, 0.2981]], "relaxed_in": "r²SCAN", "starting_structure": "a calculated one from the Alexandria database"}, "values": {"sites": {"Ca": {"Vzz_1e21_V_per_m2": -0.14, "asymmetry": 0.0, "isotope": "43Ca", "quadrupole_coupling_size_MHz": 0.135, "highest_NQR_line_MHz": 0.029}, "Pd": {"Vzz_1e21_V_per_m2": null}, "Ga1": {"Vzz_1e21_V_per_m2": 2.43, "asymmetry": 0.0, "Vzz_axis": "along c", "isotope": "69Ga", "quadrupole_coupling_size_MHz": 10.1, "highest_NQR_line_MHz": 5.03}, "Ga2": {"Vzz_1e21_V_per_m2": 10.0, "asymmetry": 0.34, "Vzz_axis": "at right angles to c", "isotope": "69Ga", "quadrupole_coupling_size_MHz": 41.5, "highest_NQR_line_MHz": 21.2}}}, "ground_state": {"method": "r²SCAN", "program": "dft", "energy_above_hull_meV_per_atom": 87, "magnetic_order": "none"}, "notes_on_the_results": {"notes": ["In 10²¹ V/m², Vzz comes out as −0.3 (asymmetry 0.00) at Pd. That isn't given as a value, since it changes much with the k-points.", "By Löwdin's projections, Ga1's p orbital along the axis of Vzz holds 0.65 electrons, and the two across it 0.71 each on average; Ga2's p orbital along the axis of Vzz holds 0.51 electrons, and the two across it 0.73 each on average. These counts move charge from anions to cations, so they compare only between sites with like neighbours, and to about 0.03 electron. In our tests such counts followed large changes of a gradient, but not always those of about 10%.", "At Ca, a coarser mesh of k-points may change the gradient by up to a quarter, or by 0.04 × 10²¹ V/m² where it is small."]}, "run_times": {"this_property": ["r²SCAN single point with electric field gradients (7 atoms, 3,042 k-points): 12 s on 16 vCPUs (AMD EPYC).", "r²SCAN single point with electric field gradients (7 atoms, 1,440 k-points): 23 s on 4 vCPUs (AMD EPYC).", "r²SCAN single point (7 atoms, 640 k-points): 15 s on 4 vCPUs (AMD EPYC).", "Together these used 5.7 vCPU-minutes."]}}